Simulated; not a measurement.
{"formula": "BaSr2Ge3O9", "space_group": "P-1", "property": "effective masses", "method": {"name": "r²SCAN without spin–orbit coupling or phonons, as the bare bands' conductivity masses, averaged over each edge's carriers at 300 K", "program": "The DFT code and BoltzTraP2 26.3.1", "known_error": "We have no test on bands as narrow as its holes', whose masses depend strongly on the functional, and whose real carriers often hop as small polarons, while in our tests the electrons' masses of 12 semiconductors were 8% off HSE06's."}, "notes": ["A carrier's mass is the harmonic mean over directions.", "The distance to the next band is the least at one k-point, among the states within 0.1 eV of the edge.", "The remaining notes are on the crystal's structure and ground state.", "The gap in r²SCAN is typically 20 to 30% too narrow, by our tests."], "values": {"electron_mass_mₑ": 0.44, "electron_masses_by_direction_mₑ": {"at 9° from [1−1−1]": 0.43, "at 20° from [1−11]": 0.44, "at 18° from [110]": 0.46}, "electron_density_of_states_mass_mₑ": 0.44, "effective_density_of_conduction_states_at_300_K_per_cm3": 7.2e+18, "conduction_bottom_at": "Γ", "distance_to_the_next_conduction_band_eV": 1.3, "hole_mass_mₑ": 3.8, "hole_masses_by_direction_mₑ": {"along [110]": 1.4, "at 19° from [1−11]": 24, "at 14° from [10−1]": 43}, "hole_density_of_states_mass_mₑ": 6.4, "effective_density_of_valence_states_at_300_K_per_cm3": 4e+20, "valence_top_at": "Γ", "distance_to_the_next_valence_band_eV": 0.17}, "structure": {"cell": {"a": 7.096, "b": 7.099, "c": 10.084, "alpha": 70.09, "beta": 82.9, "gamma": 76.97}, "sites": [["Ba", "2i", 0.0629, 0.1913, 0.1487], ["Sr", "2i", 0.2653, 0.7451, 0.4965], ["Sr", "2i", 0.433, 0.5642, 0.1699], ["Ge", "2i", 0.0951, 0.3472, 0.7849], ["Ge", "2i", 0.2284, 0.2225, 0.5169], ["Ge", "2i", 0.4412, 0.9821, 0.8024], ["O", "2i", 0.0323, 0.3049, 0.6322], ["O", "2i", 0.1002, 0.599, 0.1056], ["O", "2i", 0.1167, 0.1473, 0.4077], ["O", "2i", 0.2257, 0.0975, 0.884], ["O", "2i", 0.234, 0.5308, 0.7472], ["O", "2i", 0.3515, 0.9864, 0.6408], ["O", "2i", 0.3753, 0.3979, 0.4452], ["O", "2i", 0.3795, 0.8746, 0.239], ["O", "2i", 0.4765, 0.2624, 0.0906]], "relaxed_in": "r²SCAN", "starting_structure": "a calculated one from the Open Quantum Materials Database"}, "ground_state": {"method": "r²SCAN", "program": "dft", "energy_above_hull_meV_per_atom": 0, "magnetic_order": "none"}, "run_times": {"this_property": ["r²SCAN single point with band energies, 5 runs (30 atoms, 24 k-points): from 24 s (bands at 62 k-points) to 79 s (bands at 320 k-points) on 16 vCPUs (AMD EPYC), summing to 4.6 min.", "BoltzTraP2, band interpolation and Boltzmann transport (30 atoms, 7 bands, 593 irreducible k-points): 7 s on 4 vCPUs (AMD EPYC).", "Together these used 74 vCPU-minutes."]}}